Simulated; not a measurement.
{"formula": "CuSiO3", "space_group": "R-3", "property": "barrier to an ion's migration", "of": {"ion": "Cu", "charge": 2, "mechanism": "vacancy", "path": "the easiest that leads in all three directions"}, "method": {"name": "r²SCAN in a supercell, on paths from nudged elastic bands in the learned potential PET-OMat", "program": "The DFT code, with UPET 0.3.1 and ASE 3.30 for the paths"}, "notes": ["The barrier is the least energy, above the lowest form of one isolated vacancy, at which the hops that were found join into one network in three directions. The energy to make the vacancy, its binding to other defects, and zero-point motion are left out.", "The supercell has 60 atoms and repeats every 9.8 Å, with the crystal's lattice held. The vacancy is made by removing Cu²⁺, against a uniform background charge, so no polaron goes with it.", "The potential's own values and the size corrections come from structures that the learned potential PET-OMat relaxed and DFT didn't. The potential was trained on PBE, and has no notion of charge.", "Each energy has its own size correction, for the strain between the defect and its periodic copies, which the potential finds in a cell of 240 atoms. By a sum over point charges, the charge's interaction with its copies makes the barrier too high by about 0.6 eV divided by the static permittivity, which wasn't calculated.", "The search follows a limited number of forms and hops, and can miss a lower path.", "Fixed settings of the search for hops, unless a run says otherwise: BFGS relaxes the defect's forms to 0.015 eV/Å or for 150 steps, whichever comes first. A band starts with 5 to 9 images between its ends, and has springs of 1 eV/Å² and the improved tangent. FIRE moves it to 0.3 eV/Å or for 25 steps, and then, with its top image climbing and looser limits for the others, to 0.04 eV/Å or for 80 steps. A band that passes a resting place is split there. A top image that hasn't settled is then moved on its own, by BFGS. A hop is given up if its ends relax to other places, if over 0.12 eV/Å is left on its top image, or if an atom jumps over 2.2 Å between images. In a larger cell BFGS relaxes each form and saddle to 0.01 eV/Å or for 110 steps, with a saddle kept from moving along its band. Any band still running 120 minutes into the search is stopped, and so is any relaxation at 180 minutes.", "Fixed settings of DFT's correction of a hop: it takes up to 10 quasi-Newton steps, which start from the potential's force constants and move no atom over 0.2 Å. They end once the next is predicted to change the energy by under 0.02 eV, or 0.06 after the last that is allowed, and that change is added. A saddle whose first forces reach 0.15 eV/Å (rms) is also tested by a step off it.", "The remaining notes are on the crystal's structure and ground state.", "r²SCAN can choose the wrong magnetic order, or give one to a crystal that really has none."], "caution": "Some of these results are doubtful; see the notes after them.", "structure": {"cell": {"a": 14.459, "c": 7.736}, "sites": [["Cu", "18f", 0.0101, 0.4089, 0.4448], ["Si", "18f", 0.0423, 0.825, 0.5373], ["O", "18f", 0.0166, 0.7173, 0.4304], ["O", "18f", 0.0574, 0.5544, 0.3751], ["O", "18f", 0.0707, 0.1817, 0.4154]], "relaxed_in": "r²SCAN", "starting_structure": "a measured one from the Crystallography Open Database"}, "values": {"barrier_in_all_three_directions_eV": 1.7, "hops_calculated_in_DFT": [{"between": "two Cu sites", "length_Å": 2.92, "saddle_above_the_lowest_form_eV": 1.43}, {"between": "two Cu sites", "length_Å": 3.13, "saddle_above_the_lowest_form_eV": 1.7}], "neighbours_of_the_moving_ion": {"at_the_limiting_saddle": "2 O at 1.78 to 1.91 Å", "nearest_other_atom_there": "O at 2.72 Å", "nearest_O_there_had_they_not_moved": "1.45 to 2.05 Å", "nearest_O_when_it_is_on_its_lattice_site": "4 at 1.92 Å"}, "size_correction_in_the_barrier_eV": -0.16, "by_the_learned_potential_alone": {"barrier_in_all_three_directions_eV": 1.63, "energies_along_the_limiting_hop_without_size_correction_eV": [0.0, 0.14, 1.03, 1.78, 1.24, 0.21, 0.02], "limiting_hop_bows_by_Å": 0.3}}, "ground_state": {"method": "r²SCAN", "program": "dft", "energy_above_hull_meV_per_atom": 50, "magnetic_order": "antiferromagnetic"}, "notes_on_the_results": {"notes": ["The supercell's net moment is 1.0 μB with the vacancy at rest, and 1.0 at the saddle, where the moving Cu has 0.6. Each was started from one pattern of spins, and other states of the spins or orbitals, which weren't searched, could shift the barrier. Hops that differ only in the spins of their two sites count as one, so another of them may be lower.", "On the potential's vacancy and saddle, r²SCAN found forces of 0.68 eV/Å (rms). Relaxing them in r²SCAN moved atoms by up to 0.19 Å. That took 2 steps for the vacancy and 2 steps for the saddle.", "The easiest path takes 1.70 eV, by a calculation that rests partly on structures which only the potential relaxed.", "For such a defect a potential can be much farther from DFT than for a simple ion in a salt. To the potential this lattice is squeezed, with a mean pressure of 2.6 GPa, which can shift its own values. PET-OMat takes no spins as input, and learned mostly from parallel ones.", "In the supercell the potential has 1.78 eV for the saddle that limits its own easiest path, and on the same structures, with no atom moved, a second potential, MACE-MPA-0, has 1.73 eV.", "The remaining notes are on the crystal's structure and ground state.", "Without a U, the gap in r²SCAN of a compound with moments on an open d shell can be several times too narrow."]}, "run_times": {"this_property": ["The learned potential PET-OMat, relaxations and nudged elastic bands for a vacancy's hops (59 atoms, at least 2 paths, minima and saddles relaxed again with 239 atoms): 2.5 min on 16 vCPUs (AMD EPYC).", "The learned potential PET-OMat, finite-difference Hessian to precondition DFT's steps, 3 runs (59 atoms): 36 to 37 s each on 4 vCPUs (AMD EPYC), summing to 1.8 min.", "r²SCAN single point, 11 runs (59 atoms, 1 k-point, spin-polarised, charged cell): 65 to 95 s each on 4 vCPUs, summing to 15 min.", "Together these used 1.8 vCPU-hours."]}}